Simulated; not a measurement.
{"formula": "MgPd14As", "space_group": "Amm2", "property": "Bader charges", "method": {"name": "r²SCAN, with Bader's analysis of the density", "program": "our DFT code", "known_error": "In our tests on over 100 crystals, our DFT code's and VASP's mean charges of an element differed by 0.01 e in the median, and by about 0.3 e at most, in perchlorates, where our DFT code's match a calculation with all the electrons."}, "notes": ["Sites are numbered by element in the order of the structure's list, and are given only where an element's atoms differ by 0.05 e or more.", "A Bader charge is not an oxidation state: in a salt it's usually smaller, and in an alloy it also counts how the atoms share the space.", "Our own script averages the atoms' charges, and gives any maximum of the density on a bond between two like atoms of a non-metal or metalloid to those atoms.", "Electrons between the atoms, as in an electride, count as an atom's unless the density has a maximum there."], "values": {"mean_charges_e": {"Mg": 1.62, "Pd": -0.12, "As": 0.05}, "charges_of_unlike_sites_e": {"Pd1": -0.04, "Pd2": -0.03, "Pd3": -0.12, "Pd4": -0.03, "Pd5": -0.27, "Pd6": -0.02, "Pd7": -0.18}, "mean_basin_volumes_Å3": {"Mg": 5.2, "Pd": 15.7, "As": 15.5}}, "structure": {"cell": {"a": 9.021, "b": 5.723, "c": 9.317}, "sites": [["Mg", "2a", 0, 0, 0], ["Pd", "2b", 0.5, 0, 0.1149], ["Pd", "2b", 0.5, 0, 0.6203], ["Pd", "4c", 0.2521, 0, 0.8063], ["Pd", "4c", 0.2553, 0, 0.2974], ["Pd", "4d", 0, 0.2446, 0.2585], ["Pd", "4e", 0.5, 0.2481, 0.3697], ["Pd", "8f", 0.2375, 0.2425, 0.551], ["As", "2a", 0, 0, 0.5262]], "relaxed_in": "r²SCAN", "starting_structure": "a calculated one from the Alexandria database"}, "ground_state": {"method": "r²SCAN", "program": "our DFT code", "energy_above_hull_meV_per_atom": 64, "magnetic_order": "none"}, "run_times": {"this_property": ["Our DFT code, r²SCAN single point with Bader charges (16 atoms, 1,008 k-points): 84 s on 16 vCPUs (Intel Xeon)."]}}